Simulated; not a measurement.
{"formula": "K9Y3Si12O32F2", "space_group": "P-1", "property": "spin–orbit splittings at the band edges", "method": {"name": "r²SCAN with spin–orbit coupling", "program": "dft", "known_error": "In our tests on 11 semiconductors with no atom heavier than tellurium, r²SCAN's split-off energies were typically 5% under the measured ones (in Carrier and Wei, arXiv:cond-mat/0403409), while its gaps are usually too narrow, and its spin splittings have had only one test against measurement (Sakano et al., arXiv:1205.3005)."}, "notes": ["The bands, and so the gap, were made self-consistent with spin–orbit coupling, with no atom moved.", "The crystal has an inversion, which with time reversal keeps every level twofold, so no band's spins are split.", "Coordinates of k are in the reciprocal axes of the conventional cell.", "The remaining notes are on the crystal's structure and ground state.", "The gap in r²SCAN is typically 20 to 30% too narrow, by our tests."], "values": {"r²SCAN_gap_without_the_coupling_eV": 5.42, "r²SCAN_gap_with_the_coupling_eV": 5.42, "valence_top_at": "near k = (0.08, 0.25, 0.42)", "conduction_bottom_at": "Γ", "valence_spin_splitting_meV": 0, "valence_spin_splitting_coefficient_α_eV_Å": 0, "conduction_spin_splitting_meV": 0, "conduction_spin_splitting_coefficient_α_eV_Å": 0}, "structure": {"cell": {"a": 6.841, "b": 11.37, "c": 11.392, "alpha": 87.68, "beta": 89.88, "gamma": 80.53}, "sites": [["K", "1a", 0, 0, 0], ["K", "2i", 0.2283, 0.3866, 0.9819], ["K", "2i", 0.3275, 0.1956, 0.2232], ["K", "2i", 0.3368, 0.1541, 0.7861], ["K", "2i", 0.4802, 0.6699, 0.4879], ["Y", "1f", 0.5, 0, 0.5], ["Y", "2i", 0.0123, 0.5118, 0.6623], ["Si", "2i", 0.0574, 0.2322, 0.5107], ["Si", "2i", 0.1555, 0.9099, 0.3027], ["Si", "2i", 0.164, 0.8639, 0.6902], ["Si", "2i", 0.1894, 0.6952, 0.1614], ["Si", "2i", 0.2153, 0.665, 0.8807], ["Si", "2i", 0.4848, 0.4864, 0.2594], ["O", "2i", 0.0009, 0.6491, 0.2166], ["O", "2i", 0.0078, 0.7923, 0.6259], ["O", "2i", 0.0323, 0.3757, 0.5152], ["O", "2i", 0.0402, 0.6026, 0.8359], ["O", "2i", 0.0457, 0.9945, 0.7273], ["O", "2i", 0.1124, 0.8146, 0.4055], ["O", "2i", 0.192, 0.8372, 0.1805], ["O", "2i", 0.2012, 0.6807, 0.0208], ["O", "2i", 0.2215, 0.7965, 0.8187], ["O", "2i", 0.2734, 0.162, 0.5415], ["O", "2i", 0.31, 0.4253, 0.3144], ["O", "2i", 0.336, 0.5121, 0.6513], ["O", "2i", 0.3418, 0.9692, 0.3328], ["O", "2i", 0.3565, 0.8743, 0.6165], ["O", "2i", 0.4027, 0.6269, 0.2156], ["O", "2i", 0.4347, 0.5829, 0.8617], ["F", "2i", 0.2465, 0.1597, 0.0047]], "relaxed_in": "r²SCAN", "starting_structure": "a measured one from the Crystallography Open Database"}, "ground_state": {"method": "r²SCAN", "program": "dft", "energy_above_hull_meV_per_atom": 0, "magnetic_order": "none"}, "notes_on_the_results": {"notes": ["Without the coupling, neither edge is a threefold level that lies clear of the other bands, so no split-off energy is given."]}, "run_times": {"this_property": ["r²SCAN+SOC single point with band energies (58 atoms, 12 k-points, with a search for the band edges over many further k-points): 71 s on 16 vCPUs (AMD EPYC)."]}}